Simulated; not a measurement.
{"formula": "GeSbCl", "space_group": "P2/m", "property": "band gap", "method": {"name": "HSE06, without phonons or spin–orbit coupling, but for the values that name the coupling", "program": "dft", "known_error": "In our tests on 31 oxides and halides of Zn, Cd, Ga, In, Ge, Sn or Sb, HSE06's gap was nearly always narrower than the measured one, by 0.55 eV on average."}, "notes": ["The change that spin–orbit coupling makes to the gap is from HSE06 made self-consistent with it.", "Coordinates of k are in the reciprocal axes of the conventional cell."], "structure": {"cell": {"a": 6.819, "b": 4.116, "c": 6.415, "beta": 91.61}, "sites": [["Ge", "2m", 0.1786, 0, 0.0132], ["Sb", "2n", 0.3564, 0.5, 0.8339], ["Cl", "2m", 0.227, 0, 0.3555]], "relaxed_in": "r²SCAN+rVV10", "starting_structure": "a calculated one from the Alexandria database"}, "values": {"band_gap_eV": 1.25, "gap_type": "indirect", "valence_top_at": "Γ", "conduction_bottom_at": "zone-boundary point k = (0.5, 0.5, −0.5)", "least_direct_gap_eV": 1.31, "least_direct_gap_at": "zone-boundary point k = (0.5, 0.5, −0.5)", "band_gap_with_spin_orbit_eV": 1.15, "least_direct_gap_with_spin_orbit_eV": 1.27}, "ground_state": {"method": "r²SCAN+rVV10", "program": "dft", "energy_above_hull_meV_per_atom": 64, "band_gap_eV": 0.91, "band_gap_with_spin_orbit_eV": 0.83, "magnetic_order": "none"}, "run_times": {"this_property": ["HSE06 single point with band energies, 2 runs (6 atoms): 13 s (24 k-points, bands at 1 k-point) and 21 s (105 k-points, bands at 6 k-points) on 16 vCPUs (Intel Xeon).", "HSE06+SOC single point with band energies (6 atoms, 24 k-points, bands at 1 k-point): 36 s on 16 vCPUs (Intel Xeon).", "Together these used 19 vCPU-minutes."]}}